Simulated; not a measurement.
{"formula": "Ba3MgNb2O9", "space_group": "P-3m1", "property": "the electronic and static permittivities, Born charges and optical vibrations at Γ", "method": {"name": "the dielectric response, starting from the crystal as relaxed in r²SCAN+D3", "program": "our DFT code", "run_in": "r²SCAN+D3", "as_run": ["Our DFT code calculated the response to a field and the vibrations at Γ by perturbation theory in r²SCAN+D3, for the relaxed crystal. The k-mesh may be coarse for the vibrations. It wasn't refined further, since a small error in their forces would change the static permittivity by under 4%."], "by_quantity": ["birefringence: r²SCAN+D3, of the electrons alone, at long wavelengths; in size", "refractive index: r²SCAN+D3, of the electrons alone, at long wavelengths"], "in_general": "Perturbation theory gives the electronic permittivity and, except in most magnets, the Born charges. Where it can't take the ground state's functional, another stands in. Harmonic vibrations give the ions' part. Against measurements, r²SCAN's electronic permittivity was typically 5% off (HSE06's 2%), at worst 31% high or 66% low, and the top frequency 3%. Across 120 crystals, r²SCAN's static permittivity was typically 4% off below 20, and 21% above. Our DFT code gives the electrons' response and force constants. A repeat uses VASP. Our own scripts take slopes where runs give only forces or Berry phases, impose symmetry and sum rules, find the modes, and apply Gonze and Lee's formulas."}, "caution": "Some of these results are doubtful; see the notes after them.", "structure": {"cell": {"a": 5.765, "c": 7.076}, "sites": [["Ba", "1a", 0, 0, 0], ["Ba", "2d", "1/3", "2/3", 0.3334], ["Mg", "1b", 0, 0, 0.5], ["Nb", "2d", "1/3", "2/3", 0.821], ["O", "3e", 0.5, 0, 0], ["O", "6i", 0.1715, 0.8285, 0.6741]], "relaxed_in": "r²SCAN+D3", "starting_structure": "a measured one from the Crystallography Open Database"}, "values": {"electronic_permittivity": 4.5, "static_permittivity": 35.8, "refractive_index": 2.121, "birefringence": 0.032, "lowest_optical_vibration_at_Γ_in_cm⁻¹": 102, "highest_vibration_at_Γ_without_the_longitudinal_shift_in_cm⁻¹": 796, "highest_vibration_at_Γ_with_the_longitudinal_shift_in_cm⁻¹": 799}, "notes_on_the_results": {"notes": ["Our DFT code calculated the response to a field and the vibrations at Γ by perturbation theory in r²SCAN+D3, for the relaxed crystal. The k-mesh may be coarse for the vibrations. It wasn't refined further, since a small error in their forces would change the static permittivity by under 4%.", "Electronic permittivity ε∞, with the ions held: 4.54 in the plane of a and b and 4.41 along c, with a mean of 4.50. Well below the gap and above the vibrations, the mean gives a refractive index of 2.121, and the birefringence is 0.032, with the lower index for a field along c.", "Born charges in e, as means over directions: Ba1 +2.72 (principal values +2.04, +3.06 and +3.06), Ba2 +2.78 (principal values +2.62, +2.62 and +3.11), Mg +2.85, Nb +6.56, O1 −2.96 (principal values −5.17, −1.88 and −1.82), O2 −2.57 (principal values −3.65, −2.03 and −2.02).", "Static permittivity, with the ions free and the cell held: 41.0 in the plane of a and b and 25.6 along c, with a mean of 35.8. Of the 31.3 that the ions add to the mean, 11.2 comes from the vibration at 205 cm⁻¹ (kinetic energy 58% O and 38% Nb), 9.36 from that at 144 cm⁻¹ (44% Ba, 41% O and 14% Nb) and 3.43 from that at 282 cm⁻¹ (45% O, 32% Mg and 22% Nb). The lowest vibration that adds 0.1 or more is at 102 cm⁻¹ (95% Ba), and adds 0.63. The polar vibrations' mean frequency, weighted by what each adds and taken over inverse squares, is 174 cm⁻¹.", "Optical vibrations at Γ, without the longitudinal shift, run from 102 to 796 cm⁻¹, and number 42. The lowest one's kinetic energy is 95% Ba, and the highest one's 99% O. With the field that a long polar wave brings, the highest frequency in any direction is 799 cm⁻¹."]}, "run_times": {"this_calculation": ["Our DFT code, r²SCAN+D3 DFPT Γ-point phonons, permittivity and Born charges with their ground state (15 atoms, 4×4×4 k-mesh, 4×4×4 k-mesh for the density and further k-points of its own for the field's response): 43 s on 16 vCPUs (Intel Xeon)."]}}